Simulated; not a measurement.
{"formula": "SrCuIn4", "space_group": "Cmcm", "property": "electric field gradients and quadrupole couplings", "method": {"name": "r²SCAN", "program": "dft", "known_error": "In our tests on 74 crystals, 83 quadrupole couplings of various elements lay typically 10% from the measured ones, and within 25% four times in five, though small ones can be far off."}, "notes": ["Spin–orbit coupling is left out, which can move the gradients at and beside In. In our tests it moved some heavy elements' by next to nothing, and Bi's in Bi₂Se₃ by over half."], "caution": "Some of these results are doubtful; see the notes after them.", "structure": {"cell": {"a": 4.53, "b": 17.178, "c": 7.494}, "sites": [["Sr", "4c", 0, 0.3796, 0.25], ["Cu", "4c", 0, 0.7273, 0.25], ["In", "4a", 0, 0, 0], ["In", "4c", 0, 0.5732, 0.25], ["In", "8f", 0, 0.1869, 0.0514]], "relaxed_in": "r²SCAN", "starting_structure": "a calculated one from the Alexandria database"}, "values": {"sites": null}, "ground_state": {"method": "r²SCAN", "program": "dft", "energy_above_hull_meV_per_atom": 7, "magnetic_order": "none"}, "notes_on_the_results": {"notes": ["The gradients are for atoms at rest. Vzz is the tensor's principal value of largest size, in 10²¹ V/m², and η its asymmetry. C_Q is the size of eQVzz/h, for ⁶³Cu, which has spin 3/2 and Q = −220 mb (Stone, IAEA, INDC(NDS)-0833, 2021). A site's number counts its element's sites in the structure's order. None is given as a value, since a gradient at Cu didn't settle.", "The gradient at Cu didn't settle, since its Vzz of about +0.09 changes by 0.04 on a coarser mesh of k-points.", "Vzz at other sites: Sr +2.58, In1 +5.46 (with η = 0.82, so of unsure sign), In2 −10.4, In3 −8.47.", "At another element's site that isn't called unsure, a coarser mesh of k-points may change the gradient by up to a quarter, or by 0.04 × 10²¹ V/m² where it is small."]}, "run_times": {"this_property": ["r²SCAN single point with electric field gradients, 2 runs (12 atoms): 14 s (360 k-points) and 20 s (756 k-points) on 16 vCPUs (AMD EPYC)."]}}